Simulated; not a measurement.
{"formula": "HfZrMnRu", "space_group": "P4mm", "property": "Mössbauer parameters", "of": {"nucleus": "99Ru"}, "method": {"name": "r²SCAN", "program": "dft", "known_error": "In our tests its isomer shifts missed 11 measured ones by 0.06 mm/s on average, of a range of 1.9."}, "notes": ["The parameters are for atoms at rest. Velocities are for the γ ray of 89.4 keV. The coupling is eQVzz, for the excited level's tabulated quadrupole moment Q of +231 mb (Stone, IAEA, INDC(NDS)-0833, 2021).", "The hyperfine field rests on the calculated magnetic order, leaves out its orbital and dipolar parts, which can be as large, and isn't given as a value. In our tests on two oxides, with parallel spins, it was 0.9 and 2.9 times the measured one.", "The isomer shift is against Ru metal, from the density at the nucleus by a straight line that is fitted to the measured shifts of 11 sites. Four of those are complex ions, which we calculated in salts of our own choice. We haven't compared this nucleus's calculated couplings with measured ones.", "Spin–orbit coupling is left out, which can move the gradients at and beside Hf. In our tests it moved some heavy elements' by next to nothing, and Bi's in Bi₂Se₃ by over half.", "The gradients are those of the magnetic state, whose order, uneven filling of the orbitals or slight distortion can give a site a gradient or an asymmetry that the structure's symmetry forbids.", "The remaining notes are on the crystal's structure and ground state.", "r²SCAN can give a metal moments that are too large, or that the real one lacks, and can choose the wrong order."], "values": {"sites": {"Ru": {"isomer_shift_mm_per_s": -0.01, "quadrupole_coupling_mm_per_s": 0.12, "Vzz_1e21_V_per_m2": 1.58, "asymmetry": 0, "Vzz_axis": "along c", "contact_hyperfine_field_T": null}}}, "structure": {"cell": {"a": 3.222, "c": 6.735}, "sites": [["Hf", "1a", 0, 0, 0], ["Zr", "1a", 0, 0, 0.5151], ["Mn", "1b", 0.5, 0.5, 0.2545], ["Ru", "1b", 0.5, 0.5, 0.7624]], "relaxed_in": "r²SCAN", "starting_structure": "a calculated one from the Alexandria database"}, "ground_state": {"method": "r²SCAN", "program": "dft", "energy_above_hull_meV_per_atom": 112, "magnetic_order": "ferromagnetic"}, "notes_on_the_results": {"notes": ["At Ru the calculation gives a contact hyperfine field of +7.6 T, counted as positive along the crystal's net spin moment.", "By Löwdin's projections, Ru's d orbitals hold 7.44 electrons, and dxy + dx²−y² − (dxz + dyz)/2 − dz² is 0.00, with z along the axis of Vzz. These counts move charge from anions to cations, so they compare only between sites with like neighbours, and to about 0.03 electron. A positive imbalance makes Vzz more positive, but uneven p orbitals, which aren't counted, often outweigh it."]}, "run_times": {"this_property": ["r²SCAN single point with electric field gradients, 2 runs (4 atoms, spin-polarised): 84 s (5,408 k-points) and 3.1 min (14,256 k-points) on 16 vCPUs (AMD EPYC).", "r²SCAN single point (4 atoms, 3,072 k-points, spin-polarised): 3.7 min on 4 vCPUs (AMD EPYC).", "Together these used 87 vCPU-minutes."]}}